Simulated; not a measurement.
{"formula": "Rb3LiPu2O9", "space_group": "P-3m1", "property": "altermagnetism and spin splitting", "method": {"name": "r²SCAN+U (U = 1 eV on Pu)", "program": "dft", "known_error": "Its classing of a given order agreed with a second analysis for all 137 antiferromagnets in our tests, so it is as sure as the calculated order and structure."}, "notes": ["In the calculated order, spins are opposed in all of the Pu–Pu pairs at 4.24 Å and in none at 6.01 Å. The real crystal's pattern can be another.", "The values leave out spin–orbit coupling.", "The remaining notes are on the crystal's structure and ground state.", "The moments on plutonium are the spins alone, without the orbital moment, which opposes the spin and is usually as large or larger. The real moments on plutonium, and their order, may be quite different, or they may vanish.", "With spin–orbit coupling a gap in r²SCAN+U is usually too narrow, so it needn't be nearer the real one than the gap without.", "r²SCAN+U can choose the wrong magnetic order, or give one to a crystal that really has none."], "values": {"is_altermagnet": false, "largest_spin_moment_within_a_sphere_μB": 1.32}, "structure": {"cell": {"a": 6.006, "c": 7.411}, "sites": [["Rb", "1a", 0, 0, 0], ["Rb", "2d", "1/3", "2/3", 0.3478], ["Li", "1b", 0, 0, 0.5], ["Pu", "2d", "1/3", "2/3", 0.8356], ["O", "3e", 0.5, 0, 0], ["O", "6i", 0.1817, 0.8183, 0.6881]], "relaxed_in": "r²SCAN+U (U = 1 eV on Pu)", "starting_structure": "a calculated one from the Alexandria database"}, "ground_state": {"method": "r²SCAN+U", "program": "dft", "energy_above_hull_meV_per_atom": 86, "magnetic_order": "antiferromagnetic"}, "notes_on_the_results": {"notes": ["It isn't an altermagnet, since an inversion takes one spin's atoms to the other's, which makes the two spins' bands the same at every k-point. None of the orders that were searched is one."]}}